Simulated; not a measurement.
{"title": "Selective deposition: the packing of a layer of SiMe₃(NMe₂) [(dimethylamino)trimethylsilane] on hydroxylated hexagonal La₂O₃(0001), with 10.0 OH per nm²", "series": [{"series": "Selective deposition: a layer of SiMe₃(NMe₂) [(dimethylamino)trimethylsilane] on each surface", "what_changes": "the surface"}, {"series": "Selective deposition: a layer of each inhibitor on hydroxylated hexagonal La₂O₃(0001), with 10.0 OH per nm²", "what_changes": "the inhibitor"}], "layer": "a layer of SiC₃H₉ from SiMe₃(NMe₂), held by Si–O bonds, in place of some of the face's H", "equation": "SiMe₃(NMe₂) + H* → SiC₃H₉* + C₂H₇N", "notation": "A star marks what is bound to the surface.", "method": {"slab": "The slab was cut from the bulk crystal, with 2 layers of five planes, of which the lowest is held. Water was split on it, at places that were sought with the learned potential PET-MAD and ranked in r²SCAN+rVV10. Its top layer is an oxyhydroxide, with one OH in twelve buried. Its back is bare and relaxed. For this record DFT relaxed all but the 45 held atoms of the slab's 108 (La₃₆H₁₂O₆₀), in a periodic cell of 11.79 by 11.79 Å at 120° (1.20 nm²) that is 30 Å high.", "dft": "Plane-wave PAW DFT, with a cutoff of 540 eV (around which the plane waves fade out), the Γ point alone, Gaussian smearing of 0.01 eV and a dipole correction. Each gas is one molecule in a box, at the same cutoff. Structures were converged on r²SCAN+rVV10's own forces, nearly always to 0.04 eV/Å, and to 0.1 unless a doubt says otherwise, by our optimiser, in which a learned potential only chooses the next point. Each energy is then a single point with a search for lower electronic states, magnetic ones included. The values in HSE06-D3(BJ), optB88-vdW, rev-vdW-DF2 and ωB97M-V are such single points on r²SCAN+rVV10's structures, and not those methods' own minima or saddles.", "form": "Its form is the product of a first reaction on the clean face: exchange of its NMe₂ with the face's O–H. Our rule on r²SCAN+rVV10's rates picked it as the likeliest to last, of the forms that were calculated.", "search": "Molecules were added one at a time, from 333 starts in all, which the potential PET-MAD (PET-MAD-S 1.6, learned from r²SCAN without spin), with D3(BJ) added, relaxed and ranked. In that search each took the lowest site that was left, and the earlier ones kept theirs, though DFT may have preferred other sites at each coverage. The best were also annealed from 450 K with a second learned potential. At each listed coverage DFT took a few steps from the best few of each search, and relaxed the lowest. A lower packing may exist."}, "known_errors": ["This method's transition states missed our check against measurements: r²SCAN+rVV10 put 18 of 19, mostly of small molecules on silicon and metals, lower against the gas than experiments do, and was off by 0.38 eV on average (76% of their mean size, or 3.7 decades in a rate at 250 °C), and rev-vdW-DF2 by 0.30 eV (59%). A second check judged r²SCAN+rVV10's mean errors by pass marks that we fixed beforehand. Its measurements are mostly of small molecules, and its desorptions mostly of weakly bound ones, near 200 K. The 55 free-energy barriers to desorption from metals were 22% off, mostly too high, which passes, but is no better than guessing one value for all (rev-vdW-DF2 was 30% off, mostly too low, and misses). Without Au and Ag r²SCAN+rVV10's error is 32%, which would miss. The 31 on bare oxides and graphite were 18% off, which passes (rev-vdW-DF2 was 29% off, and misses). The 20 prefactors of desorption were 1.5 decades off, mostly too high, which only just passes, but is no better than guessing one value for all. The 16 free-energy barriers to a first reaction on metals were 26% off, mostly too low, which misses (rev-vdW-DF2 was 26% off, mostly too low, and misses). The 14 free-energy barriers to a layer's decomposition on metals were 51% off, mostly too high, which misses, and is no better than guessing one value for all (rev-vdW-DF2 was 50% off, and misses). The worst was four times too high, in a perfect layer that left its fragments no free site, and 3 more layers gave no value. The 10 chances that a precursor reacts at a collision were 4.2 decades off, too high in 8, which misses, and is no better than guessing one value for all (rev-vdW-DF2 was 4.0 decades off, too high in 8, and misses). About half of those references are our estimates from the dose that saturates a face, whereas the calculation is for its best site. The 12 chances that H₂ or CH₄ reacts at a collision with a metal were 1.6 decades off, too high in 12, which passes (rev-vdW-DF2 was 1.0 decades off, too high in 10, and passes). The 43 full layers' densities were 27% off, which misses. On metals the outcome was right for 42 of 43 molecules that react on heating, and 18 of 27 that leave whole, which misses. Another 5 of its slowest cases hadn't ended. No rate was checked for a precursor of Mo, Ru or Hf, on a native oxide, or for any precursor on a layer.", "Of 30 random early layers that were searched again, twice as hard and from another seed, 28 (nine on conductors) were compared in r²SCAN+rVV10, as the other two had since been given another form. The full layer's count changed in 10 (36%), by one molecule in seven and by two in three, so its density is rough. At the same coverage the mean energy of adding moved by 0.05 eV on average (4% of its mean size), either way. The first molecule's moved by over 0.1 eV in five, and by 0.69 eV (32%) at most.", "The ending has many forms. This is the lowest that a search found in this cell, and an adsorbate may bring about a lower one.", "Every molecule takes one form, that of the first on the clean face, and counts only if it lies about as close to the face as that. Later reactions, such as further bonds to the face or cross-links, are left out, as are the barriers to adding each molecule. The cell holds a whole number of molecules, so the density comes in steps of 0.83 per nm². A real layer has disorder and gaps that so small a cell can't show.", "Energies are electronic ones, extrapolated to no smearing, with no zero-point, thermal or entropy terms and no spin–orbit coupling. They hold for this slab and coverage, and the slab's size wasn't varied for this case.", "These are calculated steps on ideal slabs, and no forecast of whether or where a film grows, even where the methods agree. A rule that we built on such steps called 22 of 50 published cases of selective deposition rightly (44%), where always saying “no selectivity” gets 25.", "The La₂O₃ slab isn't in its lowest form. The values here count from the slab as it was prepared, unless they say otherwise. We didn't test whether a state has taken a lower form."], "coverages": {"about": "An energy of adding is the equation's, for each molecule that was added since the row before, and is negative where that is favourable. Heights are those of each molecule's top atom above the clean face's four highest heavy atoms. The hidden share and the widest opening (a circle's diameter) are of the molecules' van der Waals spheres, seen from straight above. The spacing is the mean distance to the nearest molecule's foot. Charges are Bader's, for each molecule's largest fragment. All but the energies are r²SCAN+rVV10's.", "in_order": [{"molecules": 0, "per_nm2": 0.0, "protons_on_the_face": {"O–H": 12}, "dipole_e_Å": 0.7, "levels_from_the_vacuum_eV": {"highest_filled": -4.61, "lowest_empty": -0.85}}, {"molecules": 1, "per_nm2": 0.8, "energy_of_adding_eV": {"r²SCAN+rVV10": -1.13, "rev-vdW-DF2": -1.0, "optB88-vdW": -1.15, "HSE06-D3(BJ)": -1.33, "ωB97M-V": -1.15}, "bonds_to_the_face": {"Si–O": {"for_each_molecule": 1.0, "mean_Å": 1.62}}, "heights_Å": [3.5], "spacing_Å": 11.8, "hidden_share": 0.27, "widest_opening_Å": 6.5, "charge_e": 0.79, "protons_on_the_face": {"O–H": 11}, "dipole_e_Å": 0.58, "levels_from_the_vacuum_eV": {"highest_filled": -4.79, "lowest_empty": -0.96}}, {"molecules": 2, "per_nm2": 1.7, "bonds_to_the_face": {"Si–O": {"for_each_molecule": 1.0, "mean_Å": 1.62}}, "heights_Å": [3.5, 3.7], "spacing_Å": 6.7, "hidden_share": 0.55, "widest_opening_Å": 6.1, "charge_e": 0.8, "protons_on_the_face": {"O–H": 10}, "dipole_e_Å": 0.52, "levels_from_the_vacuum_eV": {"highest_filled": -4.84, "lowest_empty": -0.95}}, {"molecules": 3, "per_nm2": 2.5, "is": "the full layer", "bonds_to_the_face": {"Si–O": {"for_each_molecule": 1.0, "mean_Å": 1.62}}, "heights_Å": [3.5, 3.6, 3.6], "spacing_Å": 6.6, "hidden_share": 0.82, "widest_opening_Å": 1.1, "charge_e": 0.79, "protons_on_the_face": {"O–H": 9}, "dipole_e_Å": 0.48, "levels_from_the_vacuum_eV": {"highest_filled": -4.91, "lowest_empty": -0.76}}, {"molecules": 4, "per_nm2": 3.3, "is": "one more than the full layer", "bonds_to_the_face": {"Si–O": {"for_each_molecule": 1.0, "mean_Å": 1.63}}, "heights_Å": [3.8, 3.8, 4.0, 4.1], "spacing_Å": 5.0, "hidden_share": 0.98, "widest_opening_Å": 0.5, "charge_e": 0.8, "protons_on_the_face": {"O–H": 8}, "dipole_e_Å": 0.16, "levels_from_the_vacuum_eV": {"highest_filled": -5.4, "lowest_empty": -1.24}}]}, "full_layer": {"criterion": "By our own criterion the layer is full once further molecules would each gain over 0.5 eV less than the first, on average. That is the least limit that we use.", "molecules": 3, "per_nm2": 2.5, "count_by_each_method_among_the_listed_coverages": {"r²SCAN+rVV10": 3, "rev-vdW-DF2": 3, "optB88-vdW": 3, "HSE06-D3(BJ)": 3, "ωB97M-V": 3}}, "values": [{"quantity": "the energy of adding the first molecule", "eV": {"r²SCAN+rVV10": -1.13, "rev-vdW-DF2": -1.0, "optB88-vdW": -1.15, "HSE06-D3(BJ)": -1.33, "ωB97M-V": -1.15}, "agreement": "The slab's 5 methods with dispersion agree on the sign, and span 0.33 eV, or 29% of r²SCAN+rVV10's value."}, {"quantity": "the mean energy of adding a molecule, up to the full layer", "eV": {"r²SCAN+rVV10": -1.18, "rev-vdW-DF2": -1.03, "optB88-vdW": -1.21, "HSE06-D3(BJ)": -1.36, "ωB97M-V": -1.21}, "agreement": "The slab's 5 methods with dispersion agree on the sign, and span 0.33 eV, or 28% of r²SCAN+rVV10's value."}], "structure": {"about": "The full layer as r²SCAN+rVV10 relaxed it, in Å, without the hydrogens on carbon. The vacuum lies along +z.", "cell_in_the_plane": [[11.79, 0.0], [-5.89, 10.21]], "molecules": ["Si 7.76 6.55 18.93; C 6.43 7.77 19.48; C 7.16 4.83 19.40; C 9.33 6.96 19.86", "Si 1.90 3.34 19.04; C 0.49 4.12 19.99; C 1.78 1.47 19.24; C 3.49 3.94 19.84", "Si 1.69 10.12 19.13; C 3.36 10.90 19.51; C 0.39 11.27 19.87; C 1.60 8.49 20.05"], "atoms_of_the_face_that_they_are_bonded_to": "O 1.85 3.71 17.46; O 8.00 6.62 17.32; O 1.45 9.89 17.54"}, "notes_on_the_results": {"doubts": ["By r²SCAN+rVV10 this form wouldn't be taken up in 100 s at 100 Pa and then stay for a second, between 100 and 300 °C, so the layer may not form."]}, "run_times": ["search for a layer's packing with the learned potential PET-MAD and D3(BJ), 5 runs (121 to 173 atoms): 140 to 440 s each on 32 vCPUs (Intel Xeon).", "r²SCAN+rVV10 relaxation, with the learned potential PET-MAD choosing the steps, 3 runs (108 to 132 atoms): 63 to 154 s each on 16 vCPUs (Intel Xeon).", "r²SCAN+rVV10 single point, with a search for lower electronic states, 7 runs (108 to 156 atoms): 97 to 198 s each on 16 vCPUs (AMD EPYC, Intel Xeon).", "anneals by molecular dynamics, and relaxations with a learned potential, and not DFT, 4 runs (120 to 156 atoms): 125 to 166 s each on one shared H100.", "r²SCAN+rVV10 start of a relaxation, with the learned potential PET-MAD choosing the steps, 20 runs (120 to 156 atoms): 35 to 155 s each on 16 vCPUs (AMD EPYC, Intel Xeon).", "r²SCAN+rVV10 relaxation of a molecule in the DFT code, with the learned potential PET-MAD choosing the steps, 2 runs (10 to 22 atoms): 30 to 44 s each on 8 vCPUs (AMD EPYC, Intel Xeon).", "r²SCAN+rVV10 single point of a molecule in the DFT code, with a search for lower electronic states, 2 runs (10 to 22 atoms): 30 to 49 s each on 8 vCPUs (AMD EPYC).", "search for a layer's weakest molecule with the learned potential PET-MAD and D3(BJ) (147 atoms): 49 s on 16 vCPUs (AMD EPYC).", "rev-vdW-DF2 single point, with a search for lower electronic states, 5 runs (108 to 156 atoms): 52 to 260 s each on 16 vCPUs (AMD EPYC, Intel Xeon).", "optB88-vdW single point, with a search for lower electronic states, 5 runs (108 to 156 atoms): 64 to 205 s each on 16 vCPUs (AMD EPYC, Intel Xeon).", "HSE06-D3(BJ) single point, with a search for lower electronic states, 5 runs (108 to 156 atoms): 259 to 689 s each on 16 vCPUs (AMD EPYC, Intel Xeon).", "ωB97M-V single point, with a search for lower electronic states, 5 runs (108 to 156 atoms): 812 to 2,205 s each on 16 vCPUs (AMD EPYC, Intel Xeon).", "rev-vdW-DF2 single point of a molecule in the DFT code, with a search for lower electronic states, 2 runs (10 to 22 atoms): 23 to 26 s each on 8 vCPUs (AMD EPYC).", "optB88-vdW single point of a molecule in the DFT code, with a search for lower electronic states, 2 runs (10 to 22 atoms): 23 to 25 s each on 8 vCPUs (AMD EPYC).", "HSE06-D3(BJ) single point of a molecule in the DFT code, with a search for lower electronic states (22 atoms): 11 s on one H200.", "ωB97M-V single point of a molecule in the DFT code, with a search for lower electronic states (22 atoms): 22 s on one H200.", "HSE06-D3(BJ) single point of a molecule in the DFT code, with a search for lower electronic states (10 atoms): 28 s on 8 vCPUs (AMD EPYC).", "ωB97M-V single point of a molecule in the DFT code, with a search for lower electronic states (10 atoms): 58 s on 8 vCPUs (AMD EPYC)."]}